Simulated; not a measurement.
{"formula": "CaZn5", "space_group": "P6/mmm", "property": "surface energy and work function", "of": {"face": "(0 0 0 1)", "terminations": ["CaZn2, with 3 Zn at 2.08 Å beneath it as cut", "3 Zn, with CaZn2 at 2.08 Å beneath it as cut"]}, "method": {"name": "r²SCAN on a slab", "program": "dft", "known_error": "In our r²SCAN tests, work functions were 0.2 eV too low on average and up to 0.7 (37 faces of 16 crystals), and five elements' mean surface energies within 21% of measurement; compounds' are untested."}, "notes": ["The surface stress is rough: in our test on one face of a metal, it went from 0.8 to 1.9 N/m with the mesh and the thickness.", "The cut breaks 24.5 Ca–Zn (3.38 Å) and 24.5 Zn–Zn (2.59 Å) bonds per nm², for the two new faces together.", "The slab's two sides differ, so its energy and stress are their means, and any pair of numbers is in the order of the terminations.", "The slab is bare and stoichiometric. A learned potential (PET-OMat) chose its cut and starting positions, from which r²SCAN relaxed it, with its middle held. A reconstruction may have been missed, and no other thickness was tried."], "values": {"mean_surface_energy_J_per_m2": 1.2, "work_function_eV": [4.01, 4.68], "mean_tensile_surface_stress_averaged_over_directions_N_per_m": 1.6, "outer_atoms_move_out_from_slab_middle_A": [{"Ca": 0.02, "Zn": 0.05}, {"Zn": 0.11}]}, "structure": {"cell": {"a": 5.317, "c": 4.169}, "sites": [["Ca", "1a", 0, 0, 0], ["Zn", "2c", "1/3", "2/3", 0], ["Zn", "3g", 0.5, 0, 0.5]], "relaxed_in": "r²SCAN", "starting_structure": "a calculated one from the Materials Project", "slab": {"atoms": 24, "thickness_A": 16.7, "surface_cell": {"a": 5.32, "b": 5.32, "gamma": 120.0}}}, "ground_state": {"method": "r²SCAN", "program": "dft", "energy_above_hull_meV_per_atom": 0, "magnetic_order": "none"}, "run_times": {"this_property": ["The learned potential PET-OMat, first guess at the structure, which DFT may not use (6 atoms): 11 s on 4 vCPUs (AMD EPYC).", "The learned potential PET-OMat, screening and relaxations of candidate slabs, 4 runs (at most 112 atoms): from 30 s (1 face) to 2.6 min (12 faces) on 16 vCPUs, summing to 5.0 min.", "r²SCAN relaxation in a fixed cell, 7 runs (cell with vacuum): from 18 s (24 atoms, 49 k-points, 4 steps) to 2.5 min (60 atoms, 24 k-points, 4 steps) on 16 vCPUs (AMD EPYC), summing to 7.1 min.", "r²SCAN single point, 9 runs: from 15 s (24 atoms, 121 k-points, cell with vacuum) to 3.3 min (60 atoms, 48 k-points, cell with vacuum) on 16 vCPUs (AMD EPYC), summing to 10 min.", "r²SCAN single point, 3 runs (6 atoms): from 16 s (1,936 k-points) to 53 s (2,541 k-points) on 4 vCPUs (AMD EPYC), summing to 1.8 min.", "Together these used 6.1 vCPU-hours.", "These runs were for 7 cuts of its faces together."]}}